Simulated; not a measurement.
{"formula": "AgNbS3", "space_group": "Cmcm", "property": "optical response and colour of a metal", "method": {"name": "r²SCAN", "program": "dft", "known_error": "In our tests on 21 metals, its reflectance near 633 nm missed the measured one by 4 percentage points in the median, but by 19 to 28 in copper, TiN and AuAl₂, and in an earlier test by 38 in VN."}, "notes": ["The spectrum is that of independent particles, without local fields or spin–orbit coupling. The free electrons' damping isn't calculated, but taken as 0.1 eV. The transitions between bands are smeared by 0.1 eV, and their lifetimes, which would smooth peaks and dips, are left out.", "A reflectance is a flat surface's at normal incidence, and the colour is that of its mirror reflection in daylight. They and ε are means over polarisations. The film is free-standing and has that mean ε, and the sunlight is AM1.5G. The sphere is far smaller than the wavelength, and a value for a range is a mean over photon energy.", "r²SCAN puts the filled d bands of Ag too high, so any transitions from them begin too low, in a true metal by some tenths of an eV.", "The remaining notes are on the crystal's structure and ground state.", "r²SCAN puts Cu's and Ag's filled d levels too high, so such a compound's gap is typically 0.6 to 1.1 eV too narrow, and can close."], "caution": "Some of these results are doubtful; see the notes after them.", "structure": {"cell": {"a": 3.393, "b": 14.121, "c": 7.798}, "sites": [["Ag", "4a", 0, 0, 0], ["Nb", "4c", 0, 0.2629, 0.25], ["S", "4c", 0, 0.8977, 0.25], ["S", "8f", 0, 0.3269, 0.5703]], "relaxed_in": "r²SCAN", "starting_structure": "a calculated one from the Open Quantum Materials Database"}, "values": {"unscreened_plasma_energy_of_free_electrons_eV": null, "polarisation_of_plasmon_and_onset": "none, as they are those of the mean ε", "lowest_plasmon_eV": null, "interband_onset_eV": null, "reflectance_percent": {"450 nm": 41, "550 nm": 39, "633 nm": 38, "650 nm": 38}, "permittivity_at_633_nm": {"ε1": 15, "ε2": 7.0}, "interband_ε2": {"0.5 eV": 2.3, "0.75 eV": 3.5, "1 eV": 3.2, "1.25 eV": 3.2, "1.5 eV": 3.9, "2 eV": 7.2, "3 eV": 13, "5 eV": 11}, "colour_CIELAB": {"L*": 69, "a*": 0, "b*": -3, "C*": 3}, "sunlight_absorbed_by_an_opaque_piece_percent": 62, "daylight_through_a_10_nm_film_percent": 37, "width_of_hyperbolic_range_eV": 0.0, "absorption_of_a_small_sphere_in_water_um2_per_um3": {"400 to 700 nm": 6.4, "700 to 1350 nm": 1.5}, "mean_interband_ε2_from_800_to_2500_nm": 3.2}, "ground_state": {"method": "r²SCAN", "program": "dft", "energy_above_hull_meV_per_atom": 2, "magnetic_order": "none"}, "notes_on_the_results": {"notes": ["In this method it is a semimetal, whose few free carriers depend on how the Fermi level is smeared. Their plasma energy comes out about 0.4 eV (0.3 along a, 0.3 along b and 0.5 along c), which is too rough to count as a value, and the plasmon gets none either.", "Up to 8 eV, the mean ε₂ of the transitions between bands has a local peak of 16 at 3.2 eV. It is already over 1 at 0.3 eV, the lowest energy that is looked at, so no onset is given.", "At 633 nm, depending on the polarisation, it reflects 40% along a, 38% along b and 35% along c, a contrast of 5 points.", "The absorption of a small sphere of it in water has no strong, clear peak between 0.5 and 5 eV, but rises to 44 μm² per μm³ by 5 eV. The sphere's plasmon needs ε₁ near −3.5 and a small ε₂.", "From 4.17 eV to 5.52 eV, ε₁ is negative for one polarisation and positive for another, and that is the widest of several such stretches. But to count as hyperbolic it has to be larger in size than ε₂ in both, and no such range is 0.05 eV wide. Within that stretch it comes nearest at 5.04 eV, where ε is −0.80 + 9.7i along a, 4.9 + 13i along b and −3.5 + 9.6i along c."]}, "run_times": {"this_property": ["r²SCAN single point with independent-particle optics (10 atoms, 320 k-points, 65 empty bands): 34 min on 4 vCPUs (AMD EPYC)."]}}